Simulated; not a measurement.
{"formula": "Ca2RhGe", "space_group": "Amm2", "property": "optical response and colour of a metal", "method": {"name": "r²SCAN", "program": "dft", "known_error": "In our tests on 21 metals, its reflectance near 633 nm missed the measured one by 4 percentage points in the median, but by 19 to 28 in copper, TiN and AuAl₂, and in an earlier test by 38 in VN."}, "notes": ["The spectrum is that of independent particles, without local fields or spin–orbit coupling. The free electrons' damping isn't calculated, but taken as 0.1 eV. The transitions between bands are smeared by 0.1 eV, and their lifetimes, which would smooth peaks and dips, are left out.", "A reflectance is a flat surface's at normal incidence, and the colour is that of its mirror reflection in daylight. They and ε are means over polarisations. The film is free-standing and has that mean ε, and the sunlight is AM1.5G. The sphere is far smaller than the wavelength, and a value for a range is a mean over photon energy.", "The lowest plasmon is taken as the first energy at which ε₁ rises through zero with an ε₂ under 2, or under 5 if that zero is sharp. The strongest peak of energy loss can lie far higher."], "values": {"unscreened_plasma_energy_of_free_electrons_eV": 3.53, "least_unscreened_plasma_energy_over_polarisations_eV": 1.65, "polarisation_of_plasmon_and_onset": "along a", "lowest_plasmon_eV": 7.87, "interband_onset_eV": null, "reflectance_percent": {"450 nm": 52, "550 nm": 57, "633 nm": 58, "650 nm": 58}, "permittivity_at_633_nm": {"ε1": -6.9, "ε2": 18}, "interband_ε2": {"0.5 eV": 23, "0.75 eV": 11, "1 eV": 13, "1.25 eV": 18, "1.5 eV": 25, "2 eV": 16, "3 eV": 6.0, "5 eV": 4.3}, "plasmonic_quality_−ε1/ε2_at_633_nm": 0.38, "colour_CIELAB": {"L*": 80, "a*": -1, "b*": 5, "C*": 5}, "sunlight_absorbed_by_an_opaque_piece_percent": 46, "daylight_through_a_10_nm_film_percent": 33, "width_of_hyperbolic_range_eV": 0.45, "absorption_of_a_small_sphere_in_water_um2_per_um3": {"400 to 700 nm": 23, "700 to 1350 nm": 5.0}, "mean_interband_ε2_from_800_to_2500_nm": 17}, "structure": {"cell": {"a": 4.203, "b": 4.482, "c": 10.354}, "sites": [["Ca", "2a", 0, 0, 0], ["Ca", "2b", 0.5, 0, 0.2864], ["Rh", "2a", 0, 0, 0.7], ["Ge", "2b", 0.5, 0, 0.5884]], "relaxed_in": "r²SCAN", "starting_structure": "a calculated one from the Alexandria database"}, "ground_state": {"method": "r²SCAN", "program": "dft", "energy_above_hull_meV_per_atom": 90, "magnetic_order": "none"}, "notes_on_the_results": {"notes": ["The free electrons' plasma energy is 3.53 eV (5.3 along a, 2.6 along b and 1.6 along c). The plasmon is given for light polarised along a, where the crystal conducts best. That polarisation's ε₁ first rises through zero at 1.19 eV, but with an ε₂ of 22 that is too damped to count as a plasmon. The lowest zero that is sharp, or has little loss, is the plasmon at 7.87 eV. By axis, the lowest plasmons are: 7.87 eV (a zero at 1.19 eV is too damped) along a, none under 8 eV (a zero at 0.76 eV is too damped) along b and none under 8 eV (a zero at 0.34 eV is too damped) along c.", "Up to 8 eV, the mean ε₂ of the transitions between bands has a local peak of 25 at 1.5 eV. For light polarised along a, the ε₂ of the transitions between bands is already over 1 at 0.3 eV, the lowest energy that is looked at, so no onset is given. A clear window, in which it stays under 1 just above the plasmon, is looked for only where the plasmon lies under 5 eV.", "At 633 nm, by axis, ε is −19 + 23i along a, −3.0 + 19i along b and 1.4 + 13i along c. Depending on the polarisation, it reflects 74% along a, 56% along b and 44% along c, a contrast of 30 points.", "Between 0.5 and 5 eV, a small sphere of it in water absorbs with its most prominent peak at 3.22 eV, where its cross-section for each volume is 63 μm² per μm³ and ε is −3.7 + 3.2i for the polarisation that absorbs most. By 5 eV that cross-section has risen further, to 83. The sphere's plasmon needs ε₁ near −3.5 and a small ε₂.", "From 0.48 eV to 0.93 eV the crystal is hyperbolic: ε₁ is negative for one polarisation and positive for another, and in both larger in size than ε₂. The loss matters least at 0.66 eV, where ε is −65 + 31i along a, −5.6 + 14i along b and 15 + 7.2i along c. Its lower end is set by the positive ε₁, and just beyond it ε is 8.6 + 9.2i along c. Its upper end is set by the negative ε₁, and just beyond it ε is −19 + 19i along a."]}, "run_times": {"this_property": ["r²SCAN single point with independent-particle optics (4 atoms, 600 k-points, 300-point k-mesh for the optics, 70 bands, k·p interpolation between the k-points): 36 s on 4 vCPUs (AMD EPYC)."]}}